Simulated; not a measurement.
{"formula": "Ca2LaFe2GaO8", "space_group": "Pm", "property": "Bader charges", "method": {"name": "r²SCAN+U (U = 2.5 eV on Fe), with Bader's analysis of the density", "program": "our DFT code", "known_error": "In our tests on over 100 crystals, our DFT code's and VASP's mean charges of an element differed by 0.01 e in the median, and by about 0.3 e at most, in perchlorates, where our DFT code's match a calculation with all the electrons."}, "notes": ["Sites are numbered by element in the order of the structure's list, and are given only where an element's atoms differ by 0.05 e or more.", "A Bader charge is not an oxidation state: in a salt it's usually smaller, and in an alloy it also counts how the atoms share the space.", "Our own script averages the atoms' charges, and gives any maximum of the density on a bond between two like atoms of a non-metal or metalloid to those atoms.", "The remaining notes are on the crystal's structure and ground state.", "In our tests on oxides, the gap in r²SCAN with a U missed measured ones by 0.5 eV on average, and was about as often too wide as too narrow.", "r²SCAN+U can choose the wrong magnetic order, or give one to a crystal that really has none."], "structure": {"cell": {"a": 5.479, "b": 11.224, "c": 5.566, "beta": 90.05}, "sites": [["Ca", "2c", 0, 0.3144, 0], ["Ca", "2c", 0.5004, 0.3147, 0.455], ["La", "1a", 0.0538, 0, 0.9831], ["La", "1a", 0.5524, 0, 0.4699], ["Fe", "1b", 0.4763, 0.5, 0.9132], ["Fe", "1b", 0.9761, 0.5, 0.5423], ["Fe", "2c", 0.03, 0.177, 0.4871], ["Ga", "2c", 0.5304, 0.1757, 0.9699], ["O", "1a", 0.0254, 0, 0.5451], ["O", "1a", 0.5231, 0, 0.9033], ["O", "1b", 0.1323, 0.5, 0.8503], ["O", "1b", 0.6317, 0.5, 0.6048], ["O", "2c", 0.063, 0.3574, 0.4005], ["O", "2c", 0.2563, 0.2006, 0.7576], ["O", "2c", 0.3053, 0.1497, 0.2449], ["O", "2c", 0.5632, 0.3563, 0.0548], ["O", "2c", 0.7522, 0.2001, 0.7021], ["O", "2c", 0.801, 0.1494, 0.2027]], "relaxed_in": "r²SCAN+U (U = 2.5 eV on Fe)", "starting_structure": "a calculated one from the Materials Project"}, "values": {"mean_charges_e": {"Ca": 1.59, "La": 2.15, "Fe": 1.83, "Ga": 1.98, "O": -1.37}, "charges_of_unlike_sites_e": {"Fe1": 1.76, "Fe2": 1.76, "Fe3": 1.89, "O1": -1.34, "O2": -1.38, "O3": -1.35, "O4": -1.35, "O5": -1.35, "O6": -1.39, "O7": -1.39, "O8": -1.36, "O9": -1.39, "O10": -1.39}, "mean_basin_volumes_Å3": {"Ca": 11.6, "La": 17.4, "Fe": 8.6, "Ga": 6.8, "O": 13.3}}, "ground_state": {"method": "r²SCAN+U", "program": "our DFT code", "energy_above_hull_meV_per_atom": 23, "magnetic_order": "antiferromagnetic"}, "run_times": {"this_property": ["Our DFT code, r²SCAN+U single point with Bader charges (56 atoms, 64 k-points, spin-polarised): 3.2 min on 16 vCPUs (AMD EPYC)."]}}